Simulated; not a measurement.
{"formula": "Cu2MgSiS4", "space_group": "Pmn2_1", "property": "relaxed structure and ground state", "method": {"name": "PBE", "program": "dft", "in_general": "The crystal is relaxed with density functional theory in a plane-wave PAW code, using PBE, a GGA functional, with spin. DFT starts from a learned potential's guess (PET-MAD or PET-OMat) where that lies near the starting structure, and from the starting structure too where the guess goes far. A few collinear magnetic orders are tried wherever a moment survives, and the relaxation keeps the starting symmetry unless such an order lowers it. All this is at 0 K, for perfectly ordered crystals, without zero-point energy, spin–orbit coupling, a Hubbard U or long-range dispersion forces."}, "values": {"volume_Å3_per_atom": 19.06, "density_g_per_cm3": 3.35, "formation_energy_eV_per_atom": -0.715, "band_gap_eV": 1.62, "least_direct_gap_eV": 1.62, "magnetic_order": "none"}, "structure": {"cell": {"a": 7.599, "b": 6.459, "c": 6.214}, "sites": [["Cu", "4b", 0.248, 0.1771, 0], ["Mg", "2a", 0, 0.345, 0.4898], ["Si", "2a", 0, 0.6779, 0.9918], ["S", "2a", 0, 0.3584, 0.8892], ["S", "2a", 0, 0.6956, 0.3392], ["S", "4b", 0.2287, 0.8382, 0.8694]], "relaxed_in": "PBE", "starting_structure": "a measured one from the Crystallography Open Database", "before_relaxation": {"space_group": "Pmn2_1", "cell": {"a": 7.563, "b": 6.448, "c": 6.179}, "sites": [["Cu", "4b", 0.2474, 0.1775, 0], ["Mg", "2a", 0, 0.3456, 0.4927], ["Si", "2a", 0, 0.6773, 0.9934], ["S", "2a", 0, 0.3632, 0.8857], ["S", "2a", 0, 0.6917, 0.3361], ["S", "4b", 0.2286, 0.8357, 0.8725]]}}, "measured": ["Measured at an unlisted temperature: a = 7.563 Å, b = 6.448 Å and c = 6.179 Å (Liu et al., Journal of Solid State Chemistry, 2013; COD 1562593). The relaxed volume is 1.2% larger. In the measured cell, the relaxed fractional coordinates put every atom within 0.04 Å of its measured place."], "notes_on_the_results": {"notes": ["Relaxed Cu₂MgSiS₄: space group Pmn2_1, 16 atoms in the primitive cell, 19.06 Å³ per atom, 3.35 g/cm³", "Neighbours: Cu has 4 S at 2.30 to 2.34 Å [CuS₄ tetrahedron, angles 104 to 112°]. Mg has 4 S (1 at 2.45, 1 at 2.48 and 2 at 2.49 Å) [MgS₄ tetrahedron]. Si has 4 S at 2.16 Å [SiS₄ tetrahedron]. S1 has 1 Si at 2.16 Å, 2 Cu at 2.32 Å and 1 Mg at 2.48 Å. S2 has 1 Si at 2.16 Å, 2 Cu at 2.31 Å and 1 Mg at 2.45 Å. S3 has 1 Si at 2.16 Å, 2 Cu at 2.30 and 2.34 Å and 1 Mg at 2.49 Å. The shortest Cu–Mg distance is 3.63 Å, Cu–Si 3.73 Å, Mg–Si 3.77 Å and Cu–Cu 3.77 Å.", "Formation energy: −0.715 eV per atom, from fcc Cu (space group Fm-3m), hcp Mg (space group P6_3/mmc), Si (space group Fd-3m) and orthorhombic S₈ (space group Fddd).", "Magnetism: no moments survive from a start with parallel spins.", "Band gap (PBE): 1.62 eV, direct, at Γ."]}, "run_times": {"this_calculation": ["PBE single point, 2 runs (16 atoms): 15 s (120 k-points) and 23 s (36 k-points, spin-polarised) on 4 vCPUs.", "PBE relaxation (16 atoms, 36 k-points, 6 steps): 24 s on 4 vCPUs (Intel Xeon).", "PBE single point with band energies, 2 runs (16 atoms, 36 k-points): 7 s (bands at 4 k-points) and 20 s (bands at 72 k-points) on 4 vCPUs (AMD EPYC).", "Together these used 5.9 vCPU-minutes."]}}